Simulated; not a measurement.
{"formula": "ThGeSe", "space_group": "I4/mmm", "property": "orbital make-up of the electronic states", "method": {"name": "r²SCAN, with Löwdin's projections of the states", "program": "our DFT code", "known_error": "In our tests on 61 crystals, our DFT code and VASP agreed within 0.05 eV on a centre and 1 point on a share nine times in ten, but another choice of orbitals often changes a share by 10 to 60% of itself, and typically moves a centre by 0.1 eV, or by 0.3 for an early metal's d and 0.7 for a metal's p."}, "notes": ["Our DFT code projects the states on free atoms' orbitals, made orthogonal by Löwdin's method, and our own script averages over energy, so counts and shares are approximate.", "A shell's centre is the mean energy of the middle 80% of its filled states, over all its element's atoms, and its marks are the means around their 10% and 90% points. Its count includes its share of the bonds, so a formally empty shell has one too.", "Energies are from the Fermi level, and states are counted down to −12 eV, or −17 for Th 6d, Ge 4s, Ge 4p and Se 4p. A shell may have gaps between its marks, so its centre is a mean and needn't be a level. Weight in a distant band can pull a mark far out, and the centre too.", "Densities of states are of both spins, and are converged to about 5%, except beside narrow peaks and in dips. Those at the Fermi level are averaged over about 0.1 eV, so beside a steep edge they take in its tail.", "The rest of the states lies in shells that aren't named, such as most elements' outer s, or in no orbital, as between the atoms. Most metals' empty p shells aren't projected on, so their neighbours' counts and shares take in part of that weight.", "The d shell of Th is wide enough to take in part of the neighbours' states, so its weight in the filled states and at the Fermi level can be too high.", "The f shell of Th is empty in the free atom, so its count is mixed in from other states, and its weight in the filled states and at the Fermi level depends much on the projection.", "These states are calculated without spin–orbit coupling, which would split Se 4p, Th 5f and Th 6d."], "structure": {"cell": {"a": 4.064, "c": 17.623}, "sites": [["Th", "4e", 0, 0, 0.1323], ["Ge", "4c", 0, 0.5, 0], ["Se", "4e", 0, 0, 0.3117]], "relaxed_in": "r²SCAN", "starting_structure": "a calculated one from the Materials Project"}, "values": {"filled_shells": {"Th 6d": {"electrons_per_atom": 2.6, "centre_eV": null, "lower_mark_eV": null, "upper_mark_eV": -1.1}, "Th 5f": {"electrons_per_atom": 0.6, "centre_eV": -2.14, "lower_mark_eV": -4.6, "upper_mark_eV": -0.4}, "Ge 4s": {"electrons_per_atom": 1.4, "centre_eV": -8.0, "lower_mark_eV": -10.0, "upper_mark_eV": -4.3}, "Ge 4p": {"electrons_per_atom": 2.6, "centre_eV": -2.26, "lower_mark_eV": -6.5, "upper_mark_eV": -0.8}, "Se 4p": {"electrons_per_atom": 4.4, "centre_eV": -3.71, "lower_mark_eV": -5.1, "upper_mark_eV": -2.2}}, "states_at_the_fermi_level_per_eV_per_atom": 0.16, "mean_states_per_eV_per_atom_in_ranges_from_the_fermi_level": {"−1.5 to 0 eV": 0.5, "−0.3 to 0 eV": 0.25, "0 to 0.3 eV": 0.083, "0 to 1.5 eV": 0.41}, "shares_at_the_fermi_level_percent": {"Ge 4p": 35, "Th 6d": 28, "Th 5f": 23, "Ge 4s": 6, "Se 4p": 5, "the rest": 3}, "states_at_the_fermi_level_per_eV_per_atom_of_its_element": {"Th 6d": 0.14, "Th 5f": 0.11, "Ge 4s": 0.029, "Ge 4p": 0.17, "Se 4p": 0.025}}, "ground_state": {"method": "r²SCAN", "program": "our DFT code", "energy_above_hull_meV_per_atom": 0, "magnetic_order": "none"}, "notes_on_the_results": {"notes": ["Part of Th 6d lies far down, among the s bands, which pull its lower mark down to −10.0 eV, and can pull its centre too, which comes out at −3.60 eV, so neither is given as a value.", "Within 1.5 eV of the Fermi level the density of states, per eV and atom and averaged over about 0.1 eV, is highest (1.23) at −1.30 eV. It stays above half of that from −1.68 to −1.02 eV, which reaches beyond those 1.5 eV. Within 1.5 eV of the Fermi level it is lowest (0.073) at +0.15 eV."]}, "run_times": {"this_property": ["Our DFT code, r²SCAN single point with density of states (6 atoms, 9×9×9 k-mesh, 17×17×17 k-mesh for the density of states): 15 s on 16 vCPUs (AMD EPYC)."]}}